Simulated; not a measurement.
{"formula": "AgSnO(AsO4)", "space_group": "C2/c", "property": "point defect", "of": {"defect": "Ag on Sn's site"}, "method": {"name": "HSE06 supercell at one k-point, with the atoms held where r²SCAN left them after a search in PBEsol, and corrected for its size", "program": "VASP 6.6.1, with our DFT code for the band gap and the permittivities, and pydefect 0.10.1 for the correction"}, "notes": ["Charges from +1 to −3 were calculated, in a supercell of 80 atoms whose images lie 10.4 Å apart. There, at one mean-value k-point, away from Γ, VASP relaxed 16 defect structures with PBEsol, and then, with r²SCAN, the best at each charge that the defect held. A relaxation stops, often at its first step in the second functional, once it is predicted to gain under 4 meV more in the first or 8 meV in the second, and that gain is counted. One that runs out of steps may have up to 50 meV left. The size correction (after Kumagai and Oba) uses a static permittivity of 9.2 to 11.6 by axis.", "The remaining notes are on the crystal's structure and ground state.", "r²SCAN puts Cu's and Ag's filled d levels too high, so such a compound's gap is typically 0.8 to 1.5 eV too narrow, and can close."], "caution": "Some of these results are doubtful; see the notes after them.", "structure": {"cell": {"a": 6.998, "b": 9.05, "c": 7.32, "beta": 114.95}, "sites": [["Ag", "4e", 0, 0.3321, 0.25], ["Sn", "4a", 0, 0, 0], ["As", "4e", 0, 0.6819, 0.25], ["O", "4e", 0, 0.0788, 0.25], ["O", "8f", 0.1032, 0.2114, 0.6235], ["O", "8f", 0.1838, 0.4315, 0.9159]], "relaxed_in": "r²SCAN", "starting_structure": "a calculated one from the Alexandria database"}, "values": {"stable_charges": null, "transition_levels": null}, "ground_state": {"method": "r²SCAN", "program": "our DFT code", "energy_above_hull_meV_per_atom": 2, "magnetic_order": "none"}, "notes_on_the_results": {"notes": ["VASP then ran HSE06 on four of the defect's structures and on the perfect cell, with the atoms held. Those are the states that were stable in r²SCAN or might become so, with any other spin that lay lowest in PBEsol but that neither of the two could hold, and the hybrid hasn't tested any other charge. The valence-band top is the perfect cell's highest level, moved by r²SCAN's step from its k-point to the true top, and the gap of 2.3 eV is HSE06's by our DFT code. These values leave out spin–orbit coupling, which narrows the ground state's gap by 0.05 eV.", "Its levels in HSE06 aren't settled, since not every run finished soundly.", "Counting from the valence-band top, the study from r²SCAN's energies, in the same gap, has (0/−1) at 1.07 eV; (−1/−2) at 2.04 eV.", "These further numbers aren't settled. By HSE06's own states, at −1, −2 and −3, (−1/−2) lies 0.68 eV below the conduction-band bottom."], "on_the_method": {"known_error": "This sort of defect wasn't checked systematically, but donors' levels deeper than 0.1 eV were 0.3 eV from measured ones on average, and anion vacancies' 0.5 eV."}}, "run_times": {"this_property": ["Our DFT code, r²SCAN single point (16 atoms, 45 k-points): 6 s on 4 vCPUs (AMD EPYC).", "Our DFT code, HSE06 single point with band energies (16 atoms, 84 k-points, bands at 2 k-points): 1.9 min on 16 vCPUs (AMD EPYC).", "Our DFT code, r²SCAN single point with band energies (16 atoms, 100 k-points, bands at 4 k-points): 13 s on 4 vCPUs (AMD EPYC).", "Our DFT code, r²SCAN DFPT Γ-point phonons, permittivity and Born charges with their ground state (16 atoms, 120 k-points, further k-points of its own for the field's response): 1.8 min on 16 vCPUs (AMD EPYC).", "pydefect, finite-size charge corrections, 31 runs: 2 to 4 s each on 4 vCPUs (AMD EPYC), summing to 75 s.", "Its runs, timed or not, include those on the perfect crystal, and the semilocal search for the defect's structures."]}}